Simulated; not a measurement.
{"formula": "Y2FeGa", "space_group": "P4/mmm", "property": "Bader charges", "method": {"name": "r²SCAN, with Bader's analysis of the density", "program": "our DFT code", "known_error": "In our tests on over 100 crystals, our DFT code's and VASP's mean charges of an element differed by 0.01 e in the median, and by about 0.3 e at most, in perchlorates, where our DFT code's match a calculation with all the electrons."}, "notes": ["A Bader charge is not an oxidation state: in a salt it's usually smaller, and in an alloy it also counts how the atoms share the space.", "Our own script averages the atoms' charges, and gives any maximum of the density on a bond between two like atoms of a non-metal or metalloid to those atoms.", "Electrons between the atoms, as in an electride, count as an atom's unless the density has a maximum there.", "The remaining notes are on the crystal's structure and ground state.", "r²SCAN puts the magnetic metals Cr, Fe and Co too low in energy beside many of their compounds, so one that has been made can seem unstable, most of all where that element is among its competing phases.", "r²SCAN can give a metal moments that are too large, or that the real one lacks, and can choose the wrong order."], "caution": "The crystal's structure or ground state is in some doubt; see the notes after the results.", "values": {"mean_charges_e": {"Y": 1.44, "Fe": -1.4, "Ga": -1.47}, "mean_basin_volumes_Å3": {"Y": 17.0, "Fe": 26.0, "Ga": 28.4}}, "structure": {"cell": {"a": 3.493, "c": 7.239}, "sites": [["Y", "2g", 0, 0, 0.2431], ["Fe", "1c", 0.5, 0.5, 0], ["Ga", "1d", 0.5, 0.5, 0.5]], "relaxed_in": "r²SCAN", "starting_structure": "a calculated one from the Alexandria database"}, "ground_state": {"method": "r²SCAN", "program": "our DFT code", "energy_above_hull_meV_per_atom": 190, "magnetic_order": "antiferromagnetic", "kind_of_order_is_decided_in_this_method": false}, "notes_on_the_results": {"notes": ["The remaining notes are on the crystal's structure and ground state.", "The magnetic order is undecided, since the lowest states are too close to rank with confidence."]}, "run_times": {"this_property": ["Our DFT code, r²SCAN single point with Bader charges (8 atoms, 1,176 k-points, spin-polarised): 69 s on 16 vCPUs (Intel Xeon)."]}}